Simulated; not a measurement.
{"formula": "MgV2O6", "space_group": "Pbcn", "property": "point defect", "of": {"defect": "O vacancy", "site": ["O", "8d", 0.0837, 0.1219, 0.6022]}, "method": {"name": "DD-RSH-CAM supercell at one k-point, with the atoms held where r²SCAN left them after a search in PBEsol, and corrected for its size", "program": "Our DFT code for the hybrid's energies, with VASP 6.6.1 for the search and the defect's orbitals, our DFT code for the band gap and the permittivities, and pydefect 0.10.1 for the correction", "known_error": "Seven anion vacancies' levels were 0.2 eV from measured ones on average. Those checks against measurement, and any on this hybrid's levels in the notes, took its energies from VASP, and weren't repeated with our DFT code's, which are used here."}, "notes": ["The remaining notes are on the crystal's structure and ground state.", "A real form can lie above another if it is made at high pressure or temperature. DFT can also misrank two forms, as r²SCAN puts rutile above anatase, and hcp Co above bcc.", "In our tests on thirteen oxides of pentavalent V, the gap in r²SCAN was from 13% narrower than the measured one to 30% wider, and more often wider."], "caution": "Some of these results are doubtful; see the notes after them.", "structure": {"cell": {"a": 13.548, "b": 5.57, "c": 4.8}, "sites": [["Mg", "4c", 0, 0.1825, 0.25], ["V", "8d", 0.1624, 0.3154, 0.7452], ["O", "8d", 0.0837, 0.1219, 0.6022], ["O", "8d", 0.0986, 0.401, 0.0476], ["O", "8d", 0.2464, 0.3617, 0.4021]], "relaxed_in": "r²SCAN", "starting_structure": "a calculated one from the Materials Project"}, "values": {"host_band_gap_eV": 4.48, "stable_charges": [2, 1, 0], "further_charges_may_be_stable": true, "transition_levels": [{"charges": "+2/+1", "above_valence_band_eV": 2.15, "below_conduction_band_eV": 2.33}, {"charges": "+1/0", "above_valence_band_eV": null, "below_conduction_band_eV": null}]}, "ground_state": {"method": "r²SCAN", "program": "our DFT code", "energy_above_hull_meV_per_atom": 21, "magnetic_order": "none"}, "notes_on_the_results": {"notes": ["Charges from +2 to 0 were calculated, in a supercell of 144 atoms whose images lie 11.1 Å apart. There, at one mean-value k-point, away from Γ, VASP relaxed six defect structures with PBEsol, and then, with r²SCAN, the best at each charge that the defect held. A relaxation stops, often at its first step in the second functional, once it is predicted to gain under 4 meV more in the first or 8 meV in the second, and that gain is counted. One that runs out of steps may have up to 50 meV left. The size correction (after Kumagai and Oba) uses a static permittivity of 17 to 29 by axis. Of three sites it is on the one that is lowest at a charge of +2, by 0.18 and 0.32 eV in PBEsol. Its other charges were started only there, and on another site its levels may differ.", "VASP then ran DD-RSH-CAM on two of the defect's structures and on the perfect cell, with the atoms held. Those are the states that were stable in r²SCAN or might become so, and the hybrid hasn't tested any other charge. The valence-band top is the perfect cell's highest level, moved by r²SCAN's step from its k-point to the true top, and the gap of 4.5 eV is DD-RSH-CAM's by our DFT code. DD-RSH-CAM's share of exact exchange falls from 100% at short range to 18% at long range, which is the inverse of the crystal's electronic permittivity, and is half way between at 0.3 Å. Where a band edge is made of d levels whose shell isn't full, DD-RSH-CAM's gap can be far too wide: by 1 to 3 eV in the monoxides from MnO to NiO (Liu et al., 2020, J. Phys.: Condens. Matter 32, 015502). In our tests it is 0.7 eV too wide in TiO₂, whose shell is empty, and in LiCoO₂, whose cobalt has no moment, it is 6.5 eV where HSE06 gives 4.2. Our DFT code then ran each of VASP's DD-RSH-CAM supercells again, with its own PAW files, starting from VASP's spins, and sought no other spin. The hybrid's energies and forces, the potentials for its size corrections and the perfect cell's levels are all our DFT code's. VASP's runs give only the shapes and heights of the defect's orbitals, which decide whether a state counts, and the atoms' shares of the spin.", "As the Fermi level rises through the gap, the defect's charge goes from +2 to +1, then 0. (+2/+1) lies 2.15 eV above the valence-band top and 2.33 eV below the conduction-band bottom. (+1/0) isn't settled: at a charge of 0, a further electron may well be held like the one before it, but this method can't show by how much. It isn't known whether the defect can turn negative.", "Counting from the valence-band top, the study from r²SCAN's energies, in HSE06's gap of 3.6 eV, has (+2/+1) at 2.57 eV; (+1/0) not settled. That puts (+2/+1) 0.99 eV below HSE06's conduction-band bottom. That study's energy at a charge of +1 isn't plain r²SCAN's, whose self-interaction tends to spread a carrier. The trapped electron's energy is taken from its orbital, as calculated in the same structure without that carrier.", "At a charge of +2, its nearest V (at first 1.66 Å away) moves about 0.55 Å outwards. At a charge of +1, with one unpaired electron and 82% of the atoms' spin on one V, its nearest V (at first 1.66 Å away) moves about 0.5 Å outwards.", "At a charge of +2, DD-RSH-CAM leaves a force of 2.1 eV/Å, net of any in the perfect cell, on an atom, so that state might gain up to some tenths of an eV by relaxing. With self-interaction taken out, the study in r²SCAN traps an electron 0.99 eV from the conduction-band bottom, at a charge of +1. Methods can differ by half an eV or more on such a carrier, even on one structure.", "The remaining notes are on the crystal's structure and ground state.", "The crystal lies 21 meV per atom above another structure of this formula, one built by analogy with a form of NiV₂O₆, in space group C2/c.", "Another structure of this formula, a measured one (COD 1522587) in space group C2/m, lies 8 meV per atom below the crystal."]}, "run_times": {"this_property": ["Our DFT code, r²SCAN DFPT permittivity and Born charges with their ground state (36 atoms, 40 k-points, further k-points of its own for the field's response): 96 s on 16 vCPUs (Intel Xeon).", "Our DFT code, RPA@r²SCAN dielectric matrix at one q-point with its ground state (36 atoms, 4 k-points, 1,511 empty bands, 150 eV screening cutoff): 84 s on 16 vCPUs (AMD EPYC).", "Our DFT code, DD-RSH-CAM single point (36 atoms, 24 k-points): 3.1 min on 16 vCPUs (AMD EPYC).", "Our DFT code, DD-RSH-CAM's screened stand-in single point with band energies (36 atoms, 24 k-points, bands at 2 k-points): 2.9 min on 16 vCPUs (AMD EPYC).", "Our DFT code, r²SCAN single point (36 atoms, 24 k-points): 20 s on 4 vCPUs (AMD EPYC).", "Our DFT code, HSE06 single point with band energies (36 atoms, 24 k-points, bands at 2 k-points): 2.7 min on 16 vCPUs (AMD EPYC).", "Our DFT code, r²SCAN single point with band energies (36 atoms, 64 k-points, bands at 4 k-points): 12 s on 16 vCPUs (AMD EPYC).", "Our DFT code, r²SCAN DFPT Γ-point phonons, permittivity and Born charges with their ground state (36 atoms, 40 k-points, further k-points of its own for the field's response): 2.1 min on 16 vCPUs (AMD EPYC).", "pydefect, finite-size charge corrections, 11 runs: 3 to 8 s each on 4 vCPUs (AMD EPYC), summing to 41 s.", "pydefect, finite-size charge corrections, 2 runs: 2 to 4 s each on 16 vCPUs.", "Our DFT code, DD-RSH-CAM single point of a supercell, 3 runs (1 k-point): from 21 min (143 atoms) to 59 min (143 atoms, spin-polarised) on 4 vCPUs (Intel Xeon), summing to 1.9 h.", "Its runs, timed or not, include those on the perfect crystal, and the semilocal search for the defect's structures."]}}